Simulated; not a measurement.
{"formula": "KPuSe4", "space_group": "P4/nbm", "property": "orbital make-up of the electronic states", "method": {"name": "r²SCAN+rVV10, with Löwdin's projections of the states", "program": "our DFT code", "known_error": "In our tests on 61 crystals, our DFT code and VASP agreed within 0.05 eV on a centre and 1 point on a share nine times in ten, but another choice of orbitals often changes a share by 10 to 60% of itself, and typically moves a centre by 0.1 eV, or by 0.3 for an early metal's d and 0.7 for a metal's p."}, "notes": ["Our DFT code projects the states on free atoms' orbitals, made orthogonal by Löwdin's method, and our own script averages over energy, so counts and shares are approximate.", "A shell's centre is the mean energy of the middle 80% of its filled states, over all its element's atoms, and its marks are the means around their 10% and 90% points. Its count includes its share of the bonds, so a formally empty shell has one too.", "Energies are from the valence-band top, and states are counted down to −12 eV, or −17 for K 3p, Pu 6d and Se 4p. A shell may have gaps between its marks, so its centre is a mean and needn't be a level. Weight in a distant band can pull a mark far out, and the centre too.", "In reality the 5f states of Pu are much changed by spin–orbit coupling and by correlation, which are left out, so their figures are only a rough guide.", "The shares of the highest filled and the lowest empty state are means over any states that are degenerate with them. Those within 0.3 eV can differ, since a flatter band nearby can outweigh that state.", "The rest of the states lies in shells that aren't named, such as most elements' outer s, or in no orbital, as between the atoms. Most metals' empty p shells aren't projected on, so their neighbours' counts and shares take in part of that weight.", "The d shell of Pu is wide enough to take in part of the neighbours' states, so its weight in the filled states can be too high.", "These states are calculated without spin–orbit coupling, which would split Se 4p, and could mix or swap the make-up of the band edges.", "The remaining notes are on the crystal's structure and ground state.", "A partly filled 5f shell has several states in r²SCAN, and a calculation can end in one that is up to 0.1 eV per atom above the lowest, with another gap and another ranking of the magnetic orders.", "r²SCAN puts the filled 5f levels of plutonium too high and the empty ones too low, so the real gap may be much wider than r²SCAN's.", "The ground state's band edges weren't searched for again with spin–orbit coupling, so its gap with that may be too wide. The ground state's two gaps alone don't show whether spin–orbit coupling has inverted the bands.", "With spin–orbit coupling a gap in r²SCAN+rVV10 is usually too narrow, unless the bands are inverted, so it needn't be nearer the real one than the gap without.", "r²SCAN+rVV10 can choose the wrong magnetic order, or give one to a crystal that really has none."], "caution": "The crystal's structure or ground state is in some doubt; see the notes after the results.", "values": {"filled_shells": {"K 3p": {"electrons_per_atom": 6.0, "centre_eV": -13.92, "lower_mark_eV": -14.1, "upper_mark_eV": -13.8}, "Pu 6d": {"electrons_per_atom": 2.2, "centre_eV": null, "lower_mark_eV": null, "upper_mark_eV": -1.2}, "Pu 5f": {"electrons_per_atom": 5.3, "centre_eV": -0.77, "lower_mark_eV": -1.9, "upper_mark_eV": -0.1}, "Se 4p": {"electrons_per_atom": 4.4, "centre_eV": -2.9, "lower_mark_eV": -5.3, "upper_mark_eV": -1.0}}, "shares_within_0.3_eV_of_the_valence_band_top_percent": {"Pu 5f": 84, "Se 4p": 13, "Pu 6d": 2, "the rest": 1}, "shares_within_0.3_eV_of_the_conduction_band_bottom_percent": {"Pu 5f": 84, "Se 4p": 10, "Pu 6d": 5, "the rest": 2}, "shares_of_the_highest_filled_state_percent": {"Pu 5f": 74, "Se 4p": 21, "Pu 6d": 3, "the rest": 2}, "shares_of_the_lowest_empty_state_percent": {"Pu 5f": 78, "Se 4p": 11, "Pu 6d": 8, "the rest": 3}}, "structure": {"origin_choice": 2, "cell": {"a": 6.301, "c": 8.214}, "sites": [["K", "2a", 0.25, 0.25, 0], ["Pu", "2b", 0.25, 0.25, 0.5], ["Se", "8m", 0.1154, 0.8846, 0.2863]], "relaxed_in": "r²SCAN+rVV10", "starting_structure": "a calculated one from the Alexandria database"}, "ground_state": {"method": "r²SCAN+rVV10", "program": "our DFT code", "energy_above_hull_meV_per_atom": 6, "magnetic_order": "antiferromagnetic", "kind_of_order_is_decided_in_this_method": false}, "notes_on_the_results": {"notes": ["Part of Pu 6d lies far down, among the s bands, which pull its lower mark down to −13.6 eV, and can pull its centre too, which comes out at −4.70 eV, so neither is given as a value.", "The highest energy at which K 3p holds most of the states is −13.72 eV, and the next band begins 1.60 eV above that.", "The remaining notes are on the crystal's structure and ground state.", "The ground state's moments on plutonium are the spins alone, without the orbital moments that spin–orbit coupling brings. The real moments on plutonium, and their order, may be quite different, or they may vanish.", "The magnetic order is undecided, since the lowest states are too close to rank with confidence.", "The gap depends on the order: in r²SCAN+rVV10 and on the same k-points, another state, with a net moment of 5.0 μB per formula unit, has a gap that is 0.17 eV narrower.", "In its magnetic order, a distortion shifts atoms by up to 0.02 Å, which is averaged out in the structure that is given."]}, "run_times": {"this_property": ["Our DFT code, r²SCAN+rVV10 single point with density of states (24 atoms, 45 k-points, 324-point k-mesh for the density of states, spin-polarised): 13 min on 16 vCPUs (Intel Xeon)."]}}